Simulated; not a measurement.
{"series": "The Al-rich antiphase boundary on (1 1 1), with the vector 1/2[1 0 0], in fluorite conductors", "what_changes": "the conductor", "about": "These values are gathered from the members' own records, and the series may have further members that aren't given here. A pair of members is compared in the methods that have both. The methods disagree on it if two put it in opposite orders, each by more than any stated margin, and it's otherwise too close to tell if one is within that margin. Signs are counted likewise. A percentage is null where the mean size is within the margin. Agreement between methods doesn't show that they're right.", "quantities": [{"quantity": "the specific resistance at 300 K, in fΩ m²", "methods_and_checks": ["Plane-wave DFT, of a sharp fault that r²SCAN relaxed. A resistance is from the Landauer transmission, and leaves out the perfect crystals' ballistic one. We found no usable measurement of the resistance of a boundary or fault in such a compound. On elemental metals' clean boundaries this method missed its lab check, as in earlier studies, since real polycrystals resisted up to several times as much. These energies haven't been compared with measurements."], "members": [{"member": "AuAl2 (fluorite)", "r²SCAN": 0.615, "PBEsol": 0.573, "LAK": 0.612, "PBEsol+SOC": 0.833}, {"member": "PtAl2 (fluorite)", "r²SCAN": 0.592, "PBEsol": 0.567, "LAK": 0.579, "PBEsol+SOC": 0.706}], "agreement": {"margin": 0.02, "all methods": {"on_each_member's_sign": {"agree": 2, "disagree": 0}, "on_each_pair's_order": {"agree": 0, "disagree": 0, "too_close_to_tell": 1}}, "PBEsol against r²SCAN": {"on_each_member's_sign": {"agree": 2, "disagree": 0}, "on_each_pair's_order": {"agree": 0, "disagree": 0, "too_close_to_tell": 1}, "mean_difference": -0.0335, "mean_absolute_difference_as_percent_of_the_mean_size": 5.6, "mean_absolute_difference_in_changes_between_members_as_percent_of_their_mean_size": 73.9}, "LAK against r²SCAN": {"on_each_member's_sign": {"agree": 2, "disagree": 0}, "on_each_pair's_order": {"agree": 1, "disagree": 0}, "mean_difference": -0.008, "mean_absolute_difference_as_percent_of_the_mean_size": 1.3, "mean_absolute_difference_in_changes_between_members_as_percent_of_their_mean_size": 43.5}, "PBEsol+SOC against r²SCAN": {"on_each_member's_sign": {"agree": 2, "disagree": 0}, "on_each_pair's_order": {"agree": 1, "disagree": 0}, "mean_difference": 0.166, "mean_absolute_difference_as_percent_of_the_mean_size": 27.5, "mean_absolute_difference_in_changes_between_members_as_percent_of_their_mean_size": 452.2}}}]}